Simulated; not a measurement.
{"material": "amorphous Si₆₇Zr₁₈Al₁₅ oxide", "family": "silicate glasses and oxynitrides", "design": {"base": "Si", "second": "Al", "second_percent": 15, "third": "Zr", "third_percent": 18, "fourth": null, "fourth_percent": 0, "nitrogen": 0}, "nominal_atomic_percent": {"Al": 5.13, "O": 65.81, "Si": 22.91, "Zr": 6.15}, "method": "One cell of this glass, which learned potentials quenched from the melt and DFT then relaxed. One cell's values scatter about the glass's. Springs kept the hot anions from pairing. So fast a quench leaves more disorder than a real glass has, and the composition may really crystallise or unmix. VASP then calculated the cells in r²SCAN+rVV10 at one k-point, without spin. A cell counts as relaxed if no force is over 0.15 eV/Å. A learned potential proposes how the ions follow a strain or a field, and directions in which it slides are pinned. That can leave one cell's modulus a fifth too high. The moduli are Voigt's averages, an upper bound. Neighbours are counted within 1.32 times the cation's usual distance to its three nearest anions, and their means are over the cations. The mean bond length averages each kind of bond's median. The formation energy is from the elements' crystals and molecules, whose runs had their own cutoff and k-meshes, with no correction. The electrons' responses are plain r²SCAN's. The spectrum is of independent electrons on a finer mesh, with the empty bands raised by HSE06's shift. Tauc's line is fitted where α is 30,000 to 200,000 per cm, and no gap is given where it ends well below the cells' lowest transitions. The index is at 633 nm, from ε∞ in a finite field, with that spectrum's dispersion.", "check_against_measurements": {"summary": "Against measurements on dense films and bulk glasses of oxides and oxynitrides, this method's mean error, and its root-mean-square error in a change, were: density 1% low and 5% (45 cases); Young's modulus 18% low and 21% (29 cases); index 1% high and 3% (34 cases); dielectric constant κ 3% low and 37% (76 cases); Tauc gap 13% low and 23% (31 cases, and 1 with no value). Over amorphous materials of all sorts, they were 1% high and 2% for 50 bond lengths, and 1% high and 13% for 53 coordination numbers. No formation energy or thermal conductivity was compared.", "properties": {"density": {"bar": "met", "least_change_taken_as_resolved": "12%"}, "Young's modulus": {"bar": "missed, with an error in a change of 21% (23% among films), against a bar of 11% and 64% for predicting no change", "least_change_taken_as_resolved": "26%"}, "refractive index": {"bar": "missed, with an error in a change of 4.1% among films, against a bar of 3.5% and 19% for predicting no change", "least_change_taken_as_resolved": "7%"}, "dielectric constant κ": {"bar": "missed, with an error in a change of 37% (45% among films), against a bar of 15% and 90% for predicting no change", "least_change_taken_as_resolved": "57%"}, "Tauc gap": {"bar": "missed, with an error in a change of 23%, against a bar of 9% and 39% for predicting no change", "least_change_taken_as_resolved": "26%"}, "mean bond length": {"bar": "missed, with an error in a change of 2.7% among films, against a bar of 2% and 22% for predicting no change", "least_change_taken_as_resolved": "4%"}, "mean coordination number": {"bar": "missed, with an error in a change of 13% (15% among films), against a bar of 10% and 69% for predicting no change", "least_change_taken_as_resolved": "17%"}}}, "atoms_in_the_cell": {"Al": 6, "O": 67, "Si": 23, "Zr": 6}, "density_g_per_cm3": 2.759, "youngs_modulus_gpa": 71.494, "mean_coordination": 4.286, "mean_bond_length_angstrom": 1.763, "formation_energy_ev_per_atom": -3.084, "static_dielectric_constant": 6.027, "refractive_index": 1.588, "tauc_gap_ev": 5.524, "bulk_modulus_gpa": 45.168, "shear_modulus_gpa": 28.917, "electronic_dielectric_constant": 2.48, "hse06_gap_between_levels_at_gamma_ev": 5.643, "failures": [], "structure_from_the_learned_potential": {"cubic_cell_side_angstrom": 11.377, "positions_angstrom": {"Al": [[2.417, 3.257, 1.174], [3.175, 5.58, 10.633], [10.084, 1.598, 9.571], [0.845, 0.678, 0.27], [3.777, 7.357, 3.612], [7.648, 10.548, 2.575]], "O": [[4.756, 0.054, 10.96], [2.522, 7.735, 2.42], [3.716, 9.435, 9.665], [5.638, 1.08, 5.771], [10.83, 9.021, 2.326], [2.182, 10.954, 0.026], [4.298, 3.882, 4.852], [0.437, 4.71, 7.569], [7.703, 8.806, 2.526], [6.739, 5.323, 8.214], [9.55, 2.557, 10.86], [1.666, 3.554, 4.981], [0.127, 7.043, 0.606], [1.175, 0.75, 5.785], [9.181, 0.004, 6.183], [5.961, 0.533, 8.176], [4.86, 5.318, 10.957], [9.403, 10.861, 3.342], [5.319, 2.895, 8.936], [6.897, 1.362, 10.414], [2.277, 5.011, 0.75], [9.062, 0.374, 8.894], [10.974, 9.881, 5.149], [7.144, 7.478, 6.899], [9.783, 3.703, 6.016], [2.771, 5.854, 4.045], [9.406, 4.715, 8.372], [2.74, 7.049, 9.846], [7.53, 6.438, 1.586], [4.109, 10.499, 6.678], [8.513, 9.029, 5.163], [3.067, 2.86, 2.788], [2.134, 9.73, 5.201], [2.87, 5.114, 6.685], [0.735, 11.27, 3.382], [4.914, 7.361, 8.374], [9.102, 4.169, 3.566], [11.2, 10.775, 7.813], [7.748, 2.814, 8.396], [2.632, 4.469, 9.289], [7.448, 3.341, 1.152], [6.166, 8.302, 0.447], [7.831, 2.275, 4.837], [2.756, 8.421, 7.456], [2.892, 0.51, 9.072], [3.403, 2.636, 11.297], [6.975, 11.29, 3.947], [8.796, 8.538, 11.287], [9.727, 4.657, 1.041], [10.829, 11.358, 1.072], [8.863, 9.34, 7.742], [7.026, 11.217, 1.142], [6.904, 10.095, 10.137], [0.369, 4.165, 2.717], [7.239, 7.508, 9.529], [7.878, 4.599, 10.466], [10.774, 2.363, 8.052], [5.323, 7.348, 2.776], [1.141, 2.044, 1.398], [5.06, 4.443, 2.351], [10.535, 6.327, 2.893], [5.595, 2.098, 3.389], [2.175, 2.698, 7.738], [10.457, 2.053, 4.105], [0.377, 1.122, 9.981], [6.581, 9.999, 6.563], [4.115, 8.176, 5.121]], "Si": [[3.503, 8.038, 8.862], [6.542, 1.352, 4.459], [5.562, 11.202, 6.775], [6.602, 7.766, 1.934], [0.947, 10.743, 4.972], [6.395, 11.336, 11.063], [3.37, 10.838, 10.353], [8.709, 3.663, 0.22], [10.865, 10.602, 2.451], [4.55, 3.311, 3.355], [6.548, 1.841, 8.92], [7.893, 4.393, 8.832], [10.437, 3.864, 7.466], [9.437, 10.334, 4.961], [9.569, 10.806, 7.718], [7.759, 8.924, 6.607], [2.877, 4.639, 5.116], [6.449, 6.921, 8.262], [1.982, 4.341, 7.778], [10.226, 4.764, 2.593], [9.255, 2.987, 4.666], [7.303, 8.631, 10.681], [3.344, 9.147, 6.117]], "Zr": [[1.277, 6.348, 2.051], [9.8, 7.626, 1.348], [3.52, 2.503, 9.427], [0.964, 2.326, 3.586], [6.242, 4.949, 0.894], [1.098, 0.896, 7.929]]}}, "structure_relaxed_by_dft": {"cubic_cell_side_angstrom": 11.346, "positions_angstrom": {"Al": [[2.288, 3.237, 1.157], [3.131, 5.55, 10.568], [10.105, 1.578, 9.55], [0.854, 0.629, 0.273], [3.777, 7.344, 3.619], [7.596, 10.492, 2.596]], "O": [[4.745, 0.112, 10.878], [2.542, 7.754, 2.416], [3.749, 9.344, 9.705], [5.619, 1.155, 5.768], [10.74, 8.961, 2.331], [2.193, 10.869, 0.076], [4.317, 3.86, 4.768], [0.521, 4.634, 7.533], [7.687, 8.757, 2.543], [6.76, 5.33, 8.09], [9.593, 2.627, 10.773], [1.689, 3.519, 4.96], [0.14, 7.021, 0.591], [1.149, 0.752, 5.708], [9.187, 0.057, 6.176], [5.549, 0.898, 8.227], [4.817, 5.446, 10.936], [9.34, 10.841, 3.312], [5.442, 3.104, 9.466], [7.03, 1.249, 10.372], [2.249, 4.982, 0.716], [9.089, 0.36, 8.875], [10.879, 9.83, 5.114], [6.976, 7.603, 6.885], [9.811, 3.647, 5.974], [2.78, 5.846, 4.024], [9.426, 4.699, 8.294], [2.612, 7.0, 9.789], [7.535, 6.396, 1.574], [4.073, 10.524, 6.641], [8.329, 9.126, 5.176], [3.045, 2.834, 2.727], [2.081, 9.677, 5.203], [2.941, 5.064, 6.642], [0.707, 11.185, 3.346], [4.82, 7.249, 8.373], [9.119, 4.152, 3.533], [11.224, 10.713, 7.753], [7.694, 2.836, 8.343], [2.726, 4.391, 9.236], [7.461, 3.342, 1.075], [6.142, 8.248, 0.471], [7.806, 2.278, 4.785], [2.736, 8.448, 7.457], [2.861, 0.41, 9.046], [3.134, 2.527, 11.188], [6.931, 11.236, 3.977], [8.758, 8.49, 11.241], [9.737, 4.704, 1.025], [10.773, 11.272, 1.02], [8.893, 9.303, 7.712], [6.944, 11.116, 1.157], [6.83, 10.015, 10.079], [0.426, 4.125, 2.683], [7.174, 7.445, 9.503], [7.914, 4.658, 10.387], [10.794, 2.33, 8.028], [5.328, 7.285, 2.807], [1.073, 1.969, 1.439], [5.055, 4.393, 2.255], [10.572, 6.305, 2.903], [5.566, 2.044, 3.329], [2.299, 2.62, 7.679], [10.421, 2.0, 4.047], [0.409, 1.07, 9.949], [6.614, 10.227, 6.875], [4.118, 8.192, 5.116]], "Si": [[3.444, 7.987, 8.857], [6.513, 1.355, 4.438], [5.459, 11.326, 6.852], [6.595, 7.712, 1.955], [0.894, 10.684, 4.945], [6.38, 11.262, 11.025], [3.357, 10.762, 10.341], [8.736, 3.711, 0.178], [10.793, 10.544, 2.416], [4.537, 3.275, 3.268], [6.514, 1.967, 9.042], [7.904, 4.421, 8.754], [10.468, 3.824, 7.42], [9.357, 10.347, 4.942], [9.595, 10.773, 7.689], [7.667, 9.025, 6.667], [2.897, 4.608, 5.07], [6.372, 6.904, 8.222], [2.072, 4.265, 7.736], [10.259, 4.744, 2.581], [9.249, 2.958, 4.623], [7.257, 8.565, 10.652], [3.32, 9.149, 6.107]], "Zr": [[1.306, 6.352, 2.039], [9.762, 7.548, 1.324], [3.628, 2.393, 9.394], [0.983, 2.243, 3.6], [6.23, 4.947, 0.81], [1.139, 0.861, 7.904]]}}, "run_times": ["melt and quench on the learned potential PET-MAD-S 1.6 (with VASP's single points, to correct its pressure), 6 runs (97 to 102 atoms): 4,701 to 4,982 s each on 4 vCPUs (AMD EPYC).", "r²SCAN+rVV10 relaxation in VASP, 6 runs (97 to 102 atoms): 253 to 795 s each on 16 vCPUs (AMD EPYC, Intel Xeon).", "r²SCAN response to a field in VASP, 4 runs (97 to 102 atoms): 1,482 to 2,244 s each on 16 vCPUs (AMD EPYC, Intel Xeon).", "r²SCAN response to a field in VASP (again, by damped steps, as the Born charges had missed their sum rule), 2 runs (100 to 102 atoms): 2,080 to 2,965 s each on 16 vCPUs (AMD EPYC).", "r²SCAN+rVV10 force constants in VASP, 4 runs (97 to 102 atoms): 522 to 708 s each on 16 vCPUs (AMD EPYC, Intel Xeon).", "r²SCAN+rVV10 elastic constants in VASP, 5 runs (97 to 102 atoms): 765 to 1,140 s each on 16 vCPUs (AMD EPYC).", "HSE06 levels in VASP, 4 runs (97 to 102 atoms): 124 to 203 s each on 16 vCPUs (AMD EPYC, Intel Xeon).", "r²SCAN optical spectrum in VASP, 4 runs (97 to 102 atoms): 416 to 919 s each on 16 vCPUs (AMD EPYC).", "r²SCAN+rVV10 elastic constants in VASP, with no result: 1,124 s on 16 vCPUs (AMD EPYC)."]}